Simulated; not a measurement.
{"series": "CNH* → CN* + H* on IrSi(011)", "what_changes": "the layer that covers the face", "about": "These values are gathered from the members' own records, and the series may have further members that aren't given here. A pair of members is compared in the methods that have both. The methods disagree on it if two put it in opposite orders, each by more than any stated margin, and it's otherwise too close to tell if one is within that margin. Signs are counted likewise. A percentage is null where the mean size is within the margin. Agreement between methods doesn't show that they're right.", "quantities": [{"quantity": "the top above the reactants, in eV", "methods_and_checks": ["Plane-wave PAW DFT. rev-vdW-DF2 made the structures and vibrations, from starts that learned potentials proposed, and r²SCAN+rVV10, optB88-vdW and RPBE are single points on those structures. optB88-vdW is close kin to rev-vdW-DF2, so their agreement shows little. RPBE has no dispersion, so it binds large fragments too weakly, to the slab and to each other. A star marks what is adsorbed. Energies are electronic, with no zero-point energy unless they say so. PET-MAD ran with D3 dispersion. A covered cell keeps its whole layer, and no barrier to getting through that is counted. Against 15 barriers of small molecules on Ru, Rh, Ir and NiAl, derived from measurements (three are those of functionals that match molecular beams, one of them RPBE), the mean absolute error was 0.41 eV (46% of the mean size) in rev-vdW-DF2, 0.50 (55%) in r²SCAN+rVV10, 0.35 (39%) in optB88-vdW and 0.16 (18%) in RPBE. On average rev-vdW-DF2 put the 7 from the gas 0.56 eV (77%) too low, the 5 splittings on the surface 0.29 eV (31%) too low and the 3 recombinations 0.28 eV (22%) too high. In rev-vdW-DF2, 29 differences between them of over 0.2 eV (0.87 on average) were 58% off, and 86% had the right sign. So rev-vdW-DF2 missed our pass mark (0.2 eV and 25%, with differences under 50% off and 85% right in sign). RPBE met it. Trends between faces are barely tested. No measured case had a halogen, a precursor or a large ligand, or was on Mo or a silicide. That check is of clean faces. Among spectators only two values were checked, water's binding among O on Ru and CO's barrier to burning among O on Rh (with 0.44 of a layer, against the measured 0.5), and the mean absolute error was 0.18 eV (20% of the mean size) in rev-vdW-DF2, 0.33 (37%) in r²SCAN+rVV10, 0.18 (21%) in optB88-vdW and 0.27 (30%) in RPBE. These are too few for a pass."], "members": [{"member": "none", "rev-vdW-DF2": 1.25, "r²SCAN+rVV10": 1.31, "optB88-vdW": 1.33, "RPBE": 1.33}, {"member": "Si*, 24 in the cell, or 15.3 a nm²", "note": "Its own record lists doubts.", "rev-vdW-DF2": 1.09, "r²SCAN+rVV10": 1.25, "optB88-vdW": 1.12, "RPBE": 0.73}], "agreement": {"margin": 0.05, "all methods but RPBE": {"on_each_member's_sign": {"agree": 2, "disagree": 0}, "on_each_pair's_order": {"agree": 1, "disagree": 0}}, "all methods": {"on_each_member's_sign": {"agree": 2, "disagree": 0}, "on_each_pair's_order": {"agree": 1, "disagree": 0}}, "r²SCAN+rVV10 against rev-vdW-DF2": {"on_each_member's_sign": {"agree": 2, "disagree": 0}, "on_each_pair's_order": {"agree": 1, "disagree": 0}, "mean_difference": 0.11, "mean_absolute_difference_as_percent_of_the_mean_size": 9.4, "mean_absolute_difference_in_changes_between_members_as_percent_of_their_mean_size": 62.5}, "optB88-vdW against rev-vdW-DF2": {"on_each_member's_sign": {"agree": 2, "disagree": 0}, "on_each_pair's_order": {"agree": 1, "disagree": 0}, "mean_difference": 0.055, "mean_absolute_difference_as_percent_of_the_mean_size": 4.7, "mean_absolute_difference_in_changes_between_members_as_percent_of_their_mean_size": 31.3}, "RPBE against rev-vdW-DF2": {"on_each_member's_sign": {"agree": 2, "disagree": 0}, "on_each_pair's_order": {"agree": 1, "disagree": 0}, "mean_difference": -0.14, "mean_absolute_difference_as_percent_of_the_mean_size": 18.8, "mean_absolute_difference_in_changes_between_members_as_percent_of_their_mean_size": 275.0}}}]}